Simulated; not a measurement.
{"series": "Core levels after adsorption of water and the alcohols, ROH, on bare Pd(111)", "what_changes": "the group R", "about": "These values are gathered from the members' own records, and the series may have further members that aren't given here. A pair of members is compared in the methods that have both. The methods disagree on it if two put it in opposite orders, each by more than any stated margin, and it's otherwise too close to tell if one is within that margin. Signs are counted likewise. A percentage is null where the mean size is within the margin. Agreement between methods doesn't show that they're right.", "quantities": [{"quantity": "O 1s binding energy from the Fermi level, in eV", "methods_and_checks": ["Plane-wave PAW DFT in VASP 6.6.1, as the difference of total energies with and without a core hole, corrected on a surface for the hole's periodic images. Each functional takes the same structure, which r²SCAN+rVV10 in our DFT code relaxed, mostly from a learned potential's proposal. Each element's binding energies are tied to one measured line, so the functionals' agreement on their size shows little, and it's their changes between members that test them. The runs have a frozen core, and on our test molecules r²SCAN's 2p shifts of Al, Si, P and S were on average 6 to 7% larger than all-electron PySCF's, by up to 0.6 eV, and some metals' were off by as large a share or more. A small shift whose initial- and final-state parts nearly cancel can be off by a larger one. A member with unlike atoms of an element gives the sort that its note names. Unless the quantity names an element, that atom can be of another element from one member to the next, as the one that binds comes first. Outside metals each face has its own zero, its vacuum level, so a change of binding energy between faces includes that of their potentials, and spectra wouldn't show it as it stands. Members can differ in their site and coverage, and their own records have the known errors."], "members": [{"member": "MeOH", "note": "1s of O in MeOH, bonded to H and C, and to Pd of the surface", "r²SCAN": 532.61, "RPBE": 532.59, "PBEsol": 532.55}, {"member": "EtOH", "note": "1s of O in EtOH, bonded to H and C, and to Pd of the surface", "r²SCAN": 532.34, "RPBE": 532.32, "PBEsol": 532.28}, {"member": "iPrOH", "note": "1s of O in iPrOH, bonded to H and C, and to Pd of the surface", "r²SCAN": 532.35, "RPBE": 532.33, "PBEsol": 532.31}], "agreement": {"margin": 0.1, "all methods": {"on_each_member's_sign": {"agree": 3, "disagree": 0}, "on_each_pair's_order": {"agree": 2, "disagree": 0, "too_close_to_tell": 1}}, "RPBE against r²SCAN": {"on_each_member's_sign": {"agree": 3, "disagree": 0}, "on_each_pair's_order": {"agree": 2, "disagree": 0, "too_close_to_tell": 1}, "mean_difference": -0.02, "mean_absolute_difference_as_percent_of_the_mean_size": 0.0, "mean_absolute_difference_in_changes_between_members_as_percent_of_their_mean_size": 0.0}, "PBEsol against r²SCAN": {"on_each_member's_sign": {"agree": 3, "disagree": 0}, "on_each_pair's_order": {"agree": 2, "disagree": 0, "too_close_to_tell": 1}, "mean_difference": -0.0533, "mean_absolute_difference_as_percent_of_the_mean_size": 0.0, "mean_absolute_difference_in_changes_between_members_as_percent_of_their_mean_size": 7.4}}}, {"quantity": "shift of the named atom's line from the free molecule's, in eV", "methods_and_checks": ["Plane-wave PAW DFT in VASP 6.6.1, as the difference of total energies with and without a core hole, corrected on a surface for the hole's periodic images. Each functional takes the same structure, which r²SCAN+rVV10 in our DFT code relaxed, mostly from a learned potential's proposal. Each element's binding energies are tied to one measured line, so the functionals' agreement on their size shows little, and it's their changes between members that test them. The runs have a frozen core, and on our test molecules r²SCAN's 2p shifts of Al, Si, P and S were on average 6 to 7% larger than all-electron PySCF's, by up to 0.6 eV, and some metals' were off by as large a share or more. A small shift whose initial- and final-state parts nearly cancel can be off by a larger one. A member with unlike atoms of an element gives the sort that its note names. Unless the quantity names an element, that atom can be of another element from one member to the next, as the one that binds comes first. Outside metals each face has its own zero, its vacuum level, so a change of binding energy between faces includes that of their potentials, and spectra wouldn't show it as it stands. Members can differ in their site and coverage, and their own records have the known errors."], "members": [{"member": "MeOH", "note": "1s of O in MeOH, bonded to H and C, and to Pd of the surface; counted from free MeOH's O bonded to H and C", "r²SCAN": -1.21, "RPBE": -1.42, "PBEsol": -1.23}, {"member": "EtOH", "note": "1s of O in EtOH, bonded to H and C, and to Pd of the surface; counted from free EtOH's O bonded to H and C", "r²SCAN": -1.15, "RPBE": -1.33, "PBEsol": -1.16}, {"member": "iPrOH", "note": "1s of O in iPrOH, bonded to H and C, and to Pd of the surface; counted from free iPrOH's O bonded to H and C", "r²SCAN": -0.87, "RPBE": -1.05, "PBEsol": -0.86}], "agreement": {"margin": 0.1, "all methods": {"on_each_member's_sign": {"agree": 3, "disagree": 0}, "on_each_pair's_order": {"agree": 2, "disagree": 0, "too_close_to_tell": 1}}, "RPBE against r²SCAN": {"on_each_member's_sign": {"agree": 3, "disagree": 0}, "on_each_pair's_order": {"agree": 2, "disagree": 0, "too_close_to_tell": 1}, "mean_difference": -0.19, "mean_absolute_difference_as_percent_of_the_mean_size": 17.6, "mean_absolute_difference_in_changes_between_members_as_percent_of_their_mean_size": 8.8}, "PBEsol against r²SCAN": {"on_each_member's_sign": {"agree": 3, "disagree": 0}, "on_each_pair's_order": {"agree": 2, "disagree": 0, "too_close_to_tell": 1}, "mean_difference": -0.00667, "mean_absolute_difference_as_percent_of_the_mean_size": 1.2, "mean_absolute_difference_in_changes_between_members_as_percent_of_their_mean_size": 8.8}}}, {"quantity": "C 1s binding energy from the Fermi level, in eV", "methods_and_checks": ["Plane-wave PAW DFT in VASP 6.6.1, as the difference of total energies with and without a core hole, corrected on a surface for the hole's periodic images. Each functional takes the same structure, which r²SCAN+rVV10 in our DFT code relaxed, mostly from a learned potential's proposal. Each element's binding energies are tied to one measured line, so the functionals' agreement on their size shows little, and it's their changes between members that test them. The runs have a frozen core, and on our test molecules r²SCAN's 2p shifts of Al, Si, P and S were on average 6 to 7% larger than all-electron PySCF's, by up to 0.6 eV, and some metals' were off by as large a share or more. A small shift whose initial- and final-state parts nearly cancel can be off by a larger one. A member with unlike atoms of an element gives the sort that its note names. Unless the quantity names an element, that atom can be of another element from one member to the next, as the one that binds comes first. Outside metals each face has its own zero, its vacuum level, so a change of binding energy between faces includes that of their potentials, and spectra wouldn't show it as it stands. Members can differ in their site and coverage, and their own records have the known errors."], "members": [{"member": "MeOH", "note": "1s of C in MeOH, bonded to 3 H and O", "r²SCAN": 285.91, "RPBE": 285.85, "PBEsol": 285.7}, {"member": "EtOH", "note": "1s of C in EtOH, bonded to 2 H, O and C", "r²SCAN": 285.92, "RPBE": 285.88, "PBEsol": 285.75}, {"member": "iPrOH", "note": "1s of C in iPrOH, bonded to H, O and 2 C", "r²SCAN": 286.32, "RPBE": 286.28, "PBEsol": 286.22}], "agreement": {"margin": 0.1, "all methods": {"on_each_member's_sign": {"agree": 3, "disagree": 0}, "on_each_pair's_order": {"agree": 2, "disagree": 0, "too_close_to_tell": 1}}, "RPBE against r²SCAN": {"on_each_member's_sign": {"agree": 3, "disagree": 0}, "on_each_pair's_order": {"agree": 2, "disagree": 0, "too_close_to_tell": 1}, "mean_difference": -0.0467, "mean_absolute_difference_as_percent_of_the_mean_size": 0.0, "mean_absolute_difference_in_changes_between_members_as_percent_of_their_mean_size": 4.9}, "PBEsol against r²SCAN": {"on_each_member's_sign": {"agree": 3, "disagree": 0}, "on_each_pair's_order": {"agree": 2, "disagree": 0, "too_close_to_tell": 1}, "mean_difference": -0.16, "mean_absolute_difference_as_percent_of_the_mean_size": 0.1, "mean_absolute_difference_in_changes_between_members_as_percent_of_their_mean_size": 26.8}}}, {"quantity": "shift from the substrate's own line, of a surface atom that the species has changed, in eV", "methods_and_checks": ["Plane-wave PAW DFT in VASP 6.6.1, as the difference of total energies with and without a core hole, corrected on a surface for the hole's periodic images. Each functional takes the same structure, which r²SCAN+rVV10 in our DFT code relaxed, mostly from a learned potential's proposal. Each element's binding energies are tied to one measured line, so the functionals' agreement on their size shows little, and it's their changes between members that test them. The runs have a frozen core, and on our test molecules r²SCAN's 2p shifts of Al, Si, P and S were on average 6 to 7% larger than all-electron PySCF's, by up to 0.6 eV, and some metals' were off by as large a share or more. A small shift whose initial- and final-state parts nearly cancel can be off by a larger one. A member with unlike atoms of an element gives the sort that its note names. Unless the quantity names an element, that atom can be of another element from one member to the next, as the one that binds comes first. Outside metals each face has its own zero, its vacuum level, so a change of binding energy between faces includes that of their potentials, and spectra wouldn't show it as it stands. Members can differ in their site and coverage, and their own records have the known errors."], "members": [{"member": "MeOH", "note": "3d5/2 of surface Pd bonded to 9 Pd, and to O of the species", "r²SCAN": -0.11, "RPBE": -0.14, "PBEsol": -0.13}, {"member": "EtOH", "note": "3d5/2 of surface Pd bonded to 9 Pd, and to O of the species", "r²SCAN": -0.13, "RPBE": -0.16, "PBEsol": -0.15}, {"member": "iPrOH", "note": "3d5/2 of surface Pd bonded to 9 Pd, and to O of the species", "r²SCAN": -0.15, "RPBE": -0.18, "PBEsol": -0.17}], "agreement": {"margin": 0.1, "all methods": {"on_each_member's_sign": {"agree": 3, "disagree": 0}, "on_each_pair's_order": {"agree": 0, "disagree": 0, "too_close_to_tell": 3}}, "RPBE against r²SCAN": {"on_each_member's_sign": {"agree": 3, "disagree": 0}, "on_each_pair's_order": {"agree": 0, "disagree": 0, "too_close_to_tell": 3}, "mean_difference": -0.03, "mean_absolute_difference_as_percent_of_the_mean_size": 23.1, "mean_absolute_difference_in_changes_between_members_as_percent_of_their_mean_size": null}, "PBEsol against r²SCAN": {"on_each_member's_sign": {"agree": 3, "disagree": 0}, "on_each_pair's_order": {"agree": 0, "disagree": 0, "too_close_to_tell": 3}, "mean_difference": -0.02, "mean_absolute_difference_as_percent_of_the_mean_size": 15.4, "mean_absolute_difference_in_changes_between_members_as_percent_of_their_mean_size": null}}}]}